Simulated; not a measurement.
{"formula": "C11H13NO", "space_group": "P2_1", "property": "electric field gradients and quadrupole couplings", "method": {"name": "r²SCAN+rVV10", "program": "dft", "known_error": "In our tests on 74 crystals, 83 quadrupole couplings of various elements lay typically 10% from the measured ones, and within 25% four times in five, though small ones can be far off."}, "notes": ["The gradients are for atoms at rest. Vzz is the tensor's principal value of largest size. A coupling is the size of eQVzz/h, for the isotope's tabulated quadrupole moment Q (Stone, IAEA, INDC(NDS)-0833, 2021). A site's number counts its element's sites in the structure's order.", "Our tests had no ²H, and no ¹⁴N in a molecule. Where water or a CH₃, NH₃ or NH₄ group turns, a measured coupling is an average, and can be far smaller.", "The remaining notes are on the crystal's structure and ground state.", "In a crystal of molecules, the gap in r²SCAN+rVV10 was typically 35 to 45% narrower than by G₀W₀ in our tests."], "values": {"sites": {"C1": {"Vzz_1e21_V_per_m2": 2.9, "asymmetry": 0.45}, "C2": {"Vzz_1e21_V_per_m2": 2.7, "asymmetry": 0.11}, "C3": {"Vzz_1e21_V_per_m2": 0.67, "asymmetry": 0.25}, "C4": {"Vzz_1e21_V_per_m2": 3.09, "asymmetry": 0.25}, "C5": {"Vzz_1e21_V_per_m2": 3.19, "asymmetry": 0.07}, "C6": {"Vzz_1e21_V_per_m2": 3.06, "asymmetry": 0.57}, "C7": {"Vzz_1e21_V_per_m2": 2.37, "asymmetry": 0.42}, "C8": {"Vzz_1e21_V_per_m2": 2.9, "asymmetry": 0.23}, "C9": {"Vzz_1e21_V_per_m2": 3.13, "asymmetry": 0.08}, "C10": {"Vzz_1e21_V_per_m2": 3.05, "asymmetry": 0.12}, "C11": {"Vzz_1e21_V_per_m2": 0.63, "asymmetry": 0.24}, "H1": {"Vzz_1e21_V_per_m2": 2.72, "asymmetry": 0.05, "isotope": "2H", "quadrupole_coupling_size_MHz": 0.188, "highest_NQR_line_MHz": 0.143}, "H2": {"Vzz_1e21_V_per_m2": 2.81, "asymmetry": 0.02, "isotope": "2H", "quadrupole_coupling_size_MHz": 0.194, "highest_NQR_line_MHz": 0.146}, "H3": {"Vzz_1e21_V_per_m2": 2.91, "asymmetry": 0.05, "isotope": "2H", "quadrupole_coupling_size_MHz": 0.201, "highest_NQR_line_MHz": 0.153}, "H4": {"Vzz_1e21_V_per_m2": 2.8, "asymmetry": 0.03, "isotope": "2H", "quadrupole_coupling_size_MHz": 0.194, "highest_NQR_line_MHz": 0.146}, "H5": {"Vzz_1e21_V_per_m2": 2.73, "asymmetry": 0.02, "isotope": "2H", "quadrupole_coupling_size_MHz": 0.189, "highest_NQR_line_MHz": 0.143}, "H6": {"Vzz_1e21_V_per_m2": 2.86, "asymmetry": 0.06, "isotope": "2H", "quadrupole_coupling_size_MHz": 0.198, "highest_NQR_line_MHz": 0.151}, "H7": {"Vzz_1e21_V_per_m2": 2.55, "asymmetry": 0.05, "isotope": "2H", "quadrupole_coupling_size_MHz": 0.176, "highest_NQR_line_MHz": 0.134}, "H8": {"Vzz_1e21_V_per_m2": 2.51, "asymmetry": 0.06, "isotope": "2H", "quadrupole_coupling_size_MHz": 0.174, "highest_NQR_line_MHz": 0.133}, "H9": {"Vzz_1e21_V_per_m2": 2.8, "asymmetry": 0.04, "isotope": "2H", "quadrupole_coupling_size_MHz": 0.194, "highest_NQR_line_MHz": 0.147}, "H10": {"Vzz_1e21_V_per_m2": 2.81, "asymmetry": 0.03, "isotope": "2H", "quadrupole_coupling_size_MHz": 0.194, "highest_NQR_line_MHz": 0.147}, "H11": {"Vzz_1e21_V_per_m2": 2.8, "asymmetry": 0.03, "isotope": "2H", "quadrupole_coupling_size_MHz": 0.193, "highest_NQR_line_MHz": 0.147}, "H12": {"Vzz_1e21_V_per_m2": 2.82, "asymmetry": 0.06, "isotope": "2H", "quadrupole_coupling_size_MHz": 0.195, "highest_NQR_line_MHz": 0.149}, "H13": {"Vzz_1e21_V_per_m2": 2.85, "asymmetry": 0.05, "isotope": "2H", "quadrupole_coupling_size_MHz": 0.197, "highest_NQR_line_MHz": 0.15}, "O": {"Vzz_1e21_V_per_m2": -13.6, "asymmetry": 0.41, "isotope": "17O", "quadrupole_coupling_size_MHz": 8.44, "highest_NQR_line_MHz": 2.45}, "N": {"Vzz_1e21_V_per_m2": -8.16, "asymmetry": 0.17, "Vzz_axis": "at 86° to its shortest bond (to C)", "isotope": "14N", "quadrupole_coupling_size_MHz": 4.03, "highest_NQR_line_MHz": 3.19}}}, "structure": {"cell": {"a": 6.246, "b": 8.293, "c": 8.93, "beta": 106.58}, "sites": [["C", "2a", 0.0175, 0, 0.1821], ["C", "2a", 0.0425, 0.9086, 0.0581], ["C", "2a", 0.0775, 0.1043, 0.6816], ["C", "2a", 0.1341, 0.2162, 0.5628], ["C", "2a", 0.1444, 0.3867, 0.0699], ["C", "2a", 0.1667, 0.659, 0.6784], ["C", "2a", 0.189, 0.5677, 0.8237], ["C", "2a", 0.1834, 0.0447, 0.3337], ["C", "2a", 0.3518, 0.4532, 0.0746], ["C", "2a", 0.3761, 0.5456, 0.9506], ["C", "2a", 0.3814, 0.2544, 0.6019], ["H", "2a", 0.0423, 0.329, 0.5586], ["H", "2a", 0.1031, 0.5879, 0.3459], ["H", "2a", 0.1289, 0.3175, 0.1691], ["H", "2a", 0.1366, 0.1554, 0.7989], ["H", "2a", 0.1557, -0.0133, 0.6809], ["H", "2a", 0.2011, 0.8541, 0.0598], ["H", "2a", 0.2434, 0.9386, 0.4073], ["H", "2a", 0.3307, 0.1074, 0.3187], ["H", "2a", 0.4161, 0.3341, 0.5146], ["H", "2a", 0.4347, 0.3133, 0.7158], ["H", "2a", 0.4819, 0.1455, 0.6074], ["H", "2a", 0.4928, 0.4301, 0.1757], ["H", "2a", 0.4652, 0.0999, 0.048], ["O", "2a", 0.3129, 0.732, 0.6375], ["N", "2a", 0.0525, 0.1492, 0.4055]], "relaxed_in": "r²SCAN+rVV10", "starting_structure": "a measured one from the Crystallography Open Database"}, "ground_state": {"method": "r²SCAN+rVV10", "program": "dft", "energy_above_hull_meV_per_atom": 121, "magnetic_order": "none"}, "notes_on_the_results": {"notes": ["By Löwdin's projections, N's p orbital along the axis of Vzz holds 1.58 electrons, and the two across it 1.18 each on average. These counts move charge from anions to cations, so they compare only between sites with like neighbours, and to about 0.03 electron. In our tests such counts followed large changes of a gradient, but not always those of about 10%.", "The remaining notes are on the crystal's structure and ground state.", "Its volume ends 6% smaller than in the measured structure from which it began. The calculation leaves out thermal and zero-point expansion."]}, "run_times": {"this_property": ["r²SCAN+rVV10 single point with electric field gradients (52 atoms, 90 k-points): 23 s on 16 vCPUs (AMD EPYC).", "r²SCAN+rVV10 single point (52 atoms, 90 k-points): 35 s on 16 vCPUs (AMD EPYC).", "Together these used 15 vCPU-minutes."]}}